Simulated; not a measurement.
{"formula": "HeAs2O3", "space_group": "Fd-3m", "property": "electric field gradients and quadrupole couplings", "method": {"name": "r²SCAN+rVV10", "program": "dft", "known_error": "In our tests on 74 crystals, 83 quadrupole couplings of various elements lay typically 10% from the measured ones, and within 25% four times in five, though small ones can be far off."}, "notes": ["The gradients are for atoms at rest. Vzz is the tensor's principal value of largest size. A coupling is the size of eQVzz/h, for the isotope's tabulated quadrupole moment Q (Stone, IAEA, INDC(NDS)-0833, 2021).", "The remaining notes are on the crystal's structure and ground state.", "In a crystal of molecules, the gap in r²SCAN+rVV10 was typically 35 to 45% narrower than by G₀W₀ in our tests."], "structure": {"origin_choice": 2, "cell": {"a": 11.184}, "sites": [["He", "16c", 0, 0, 0], ["As", "32e", 0.2728, 0.2728, 0.2728], ["O", "48f", 0.4519, 0.125, 0.125]], "relaxed_in": "r²SCAN+rVV10", "starting_structure": "a calculated one from the Materials Cloud three-dimensional crystals database, as copied in the data set Massive Atomic Diversity"}, "values": {"sites": {"He": {"Vzz_1e21_V_per_m2": -0.023, "asymmetry": 0.0}, "As": {"Vzz_1e21_V_per_m2": -29.1, "asymmetry": 0.0, "Vzz_axis": "along ⟨111⟩", "isotope": "75As", "quadrupole_coupling_size_MHz": 219, "highest_NQR_line_MHz": 110}, "O": {"Vzz_1e21_V_per_m2": 12.1, "asymmetry": 0.7, "isotope": "17O", "quadrupole_coupling_size_MHz": 7.5, "highest_NQR_line_MHz": 2.08}}}, "ground_state": {"method": "r²SCAN+rVV10", "program": "dft", "energy_above_hull_meV_per_atom": 14, "magnetic_order": "none"}, "notes_on_the_results": {"notes": ["Among the atoms of As, Vzz lies along 4 different directions.", "By Löwdin's projections, As's p orbital along the axis of Vzz holds 1.02 electrons, and the two across it 0.55 each on average. These counts move charge from anions to cations, so they compare only between sites with like neighbours, and to about 0.03 electron. In our tests such counts followed large changes of a gradient, but not always those of about 10%."]}, "run_times": {"this_property": ["r²SCAN+rVV10 single point with electric field gradients (24 atoms, 5×5×5 k-mesh): 43 s on 4 vCPUs (Intel Xeon).", "r²SCAN+rVV10 single point (24 atoms, 5×5×5 k-mesh): 48 s on 4 vCPUs (Intel Xeon).", "Together these used 6.1 vCPU-minutes."]}}